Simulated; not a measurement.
{"material": "amorphous SiO₂/largely crystalline HfO₂ with an oxide layer of 50% Ag and 50% Ge", "family": "dipole layers between amorphous silica and largely crystalline hafnia", "design": {"dopant": "Ag", "codopant": "Ge", "share": 50}, "added_cations_1e14_per_cm2": {"Ag": 3.63, "Ge": 3.63}, "method": "Learned potentials made this structure. NEP89 quenched the two films, and PET-MAD relaxed them, and then, with every mass set to 25 u, melted the middle of the stack at 5000 K, held it at 3200 K for 4.5 ps, cooled it to 1400 K in 9 ps and then to 100 K, and relaxed it. r²SCAN at 500 eV (PAW, Γ point, dipole correction) then relaxed it for up to 12 steps, towards 0.12 eV/Å. Atoms tagged 0 stayed where the potentials put them, and those tagged 2 moved as one body. The undoped stacks' and crystalline oxides' values were calculated beforehand in the DFT code, with the same PAW files. A threshold shift is the vacuum step of a blank, which is the same stack with a layer of HfO₂, less this stack's.", "check_against_measurements": "This method missed its check: for six elements, differences between mean shifts were 0.32 V off, where 0.25 was allowed and predicting no change gives 0.44. That supports a large change's direction, and not its size. The other quantities are unchecked. No measured shift was compared for Ag. No measured shift was compared for Ge.", "limits": "There is no silicon channel, gate metal or fixed charge, and the layer was put at the interface by hand. The potentials have no explicit long-range electrostatics. PET-MAD's energies favour large dipoles more than r²SCAN's do, so it probably exaggerates differences between layers. The slab's free faces can set its gap. The melt's height is fixed by an assumed volume for each oxide, which the added thickness mostly repeats.", "note": "This is one small glass. Its step scatters from glass to glass by 0.6 to 1.2 V, depending on the layer, so only the mean of many is a prediction. A state's shares are as the DFT code divides it among the atoms, and another division would give other shares.", "zero_of_the_shifts": "The blank only adds HfO₂ to HfO₂, which should shift nothing, yet its vacuum step lies 0.26 ± 0.05 V from that of the stack with no layer, for an unknown cause. So the zero of these shifts is unsure by about that much, and those from the blank were mostly more negative than the measured ones.", "threshold_shift_of_all_cells_V": {"mean": -0.768, "standard_error": 0.079, "cells": 123, "mean_from_the_stack_with_no_layer": -0.512}, "r2SCAN": {"vacuum_step_hafnia_less_silica_eV": -0.638, "slab_gap_eV": 2.728, "highest_filled_state_shares": {"Si": 0.0, "O": 0.43, "Hf": 0.03, "Ag": 0.53, "Ge": 0.0}, "lowest_empty_state_shares": {"Si": 0.04, "O": 0.57, "Hf": 0.03, "Ag": 0.13, "Ge": 0.23}, "threshold_shift_V": -0.836, "largest_force_left_eV_per_angstrom": 0.082, "dopants": {"Ag": {"effective_coordination_number": 4.48, "oxygen_bond_angstrom": 2.465, "share_of_its_oxygens_on_Si": 0.26, "share_of_its_oxygens_on_Hf": 0.84}, "Ge": {"effective_coordination_number": 3.62, "oxygen_bond_angstrom": 1.735, "share_of_its_oxygens_on_Si": 0.36, "share_of_its_oxygens_on_Hf": 0.57}}, "Si_O_Si_bridges": 44, "oxygens_on_one_Si": 8, "O_O_bonds": 0}, "structure_from_the_learned_potentials": {"cell_angstrom": [10.5, 10.5, 29.0], "elements": "Si Si O O O O O Si O O Si O O O Si O O O Si O O Si Si O O O O Si O O O O Si O Si O Si O Si O O O O O Si O Si Si Si O O Si Si O O O O O O Si O O O O O Si O Si Si O Si O O O O Hf O Hf Hf Hf O O O O O O Hf Hf Hf O O O Hf Hf Hf O O O O O Hf O O O O Hf Hf O O Hf O Hf O O O Hf Hf O O O Hf Hf O O Hf O Hf Hf O Hf O Hf O O O O O O O O O O O O Ag Ag O Ag Ag Ge O O O O O O O O O Ge Ge Ge", "tags": "000111010100000011001001000110110001111011011111100000000101101100010110222122122112112112122112112122221111222212121212121111222122111111112222111111111111111111", "positions_angstrom": [[7.484, 8.54, 6.338], [7.099, 0.85, 6.327], [1.597, 6.34, 5.996], [6.245, 10.375, 12.533], [2.523, 4.784, 13.18], [8.539, 0.455, 11.591], [4.735, 9.194, 9.005], [2.266, 0.945, 11.795], [6.748, 2.186, 5.46], [8.907, 3.068, 11.04], [2.865, 2.581, 6.463], [6.34, 3.605, 7.571], [8.898, 7.745, 6.385], [1.711, 3.65, 6.026], [1.023, 4.974, 6.638], [5.766, 0.5, 7.226], [2.448, 2.316, 12.649], [7.198, 4.684, 12.35], [5.43, 6.338, 6.102], [4.28, 2.982, 5.823], [6.555, 2.268, 11.384], [6.027, 9.98, 8.477], [9.657, 0.68, 8.157], [9.875, 4.83, 9.78], [5.428, 6.012, 7.717], [2.886, 7.628, 7.953], [1.308, 4.886, 8.24], [3.393, 3.596, 12.356], [1.468, 6.323, 10.477], [9.919, 5.189, 6.446], [6.629, 0.228, 9.78], [10.268, 4.151, 17.538], [6.574, 5.019, 8.354], [10.076, 2.051, 8.951], [5.82, 3.424, 6.03], [1.275, 3.17, 10.262], [6.967, 0.712, 11.277], [4.795, 3.465, 13.184], [2.356, 7.383, 11.285], [6.456, 7.503, 5.672], [3.015, 1.212, 10.366], [10.119, 8.962, 11.933], [7.07, 8.876, 7.886], [1.58, 7.576, 12.762], [7.377, 3.667, 11.119], [6.751, 4.504, 9.872], [0.34, 8.514, 13.317], [2.699, 9.922, 14.357], [9.902, 10.3, 11.028], [3.097, 2.569, 8.063], [2.08, 8.963, 5.867], [1.762, 10.338, 6.697], [2.645, 7.499, 6.348], [8.332, 1.097, 7.347], [2.472, 10.2, 8.141], [7.482, 9.965, 5.526], [10.321, 6.966, 8.396], [2.497, 8.697, 10.348], [4.007, 6.961, 5.659], [0.533, 5.828, 9.29], [2.96, 10.348, 12.775], [2.395, 1.121, 5.942], [9.709, 10.106, 9.416], [3.639, 3.699, 10.725], [0.201, 0.15, 7.026], [9.241, 6.435, 7.275], [7.943, 5.784, 7.966], [10.161, 3.247, 10.02], [3.154, 8.936, 8.875], [0.699, 0.684, 11.456], [2.755, 2.702, 9.699], [5.884, 4.93, 5.374], [5.542, 4.125, 21.609], [5.545, 7.626, 21.603], [8.07, 0.632, 21.804], [3.026, 2.093, 17.054], [8.067, 7.63, 21.8], [4.286, 0.626, 23.187], [0.411, 7.499, 19.479], [9.536, 4.128, 23.199], [2.816, 7.622, 21.794], [1.044, 9.639, 14.291], [6.402, 0.417, 17.805], [0.295, 0.638, 21.605], [6.752, 7.797, 17.927], [7.494, 4.425, 17.71], [4.287, 4.124, 23.192], [8.887, 4.155, 16.052], [6.744, 2.508, 17.642], [5.576, 2.378, 23.566], [3.472, 8.508, 14.59], [0.292, 4.126, 21.616], [9.536, 7.629, 23.188], [8.049, 6.218, 18.45], [0.569, 4.203, 19.317], [3.136, 2.372, 23.621], [4.999, 2.594, 16.677], [9.228, 0.415, 18.902], [0.328, 9.38, 23.55], [2.466, 5.787, 15.535], [1.704, 9.376, 22.082], [0.294, 7.624, 21.605], [2.82, 0.629, 21.796], [3.137, 9.374, 23.608], [8.402, 2.245, 16.519], [0.58, 0.6, 19.378], [5.254, 0.505, 19.531], [1.17, 2.409, 19.996], [8.386, 5.884, 23.62], [9.539, 0.63, 23.19], [5.547, 0.636, 21.607], [1.7, 2.376, 22.095], [1.738, 5.83, 19.806], [5.575, 9.377, 23.554], [2.204, 2.955, 15.424], [6.952, 5.878, 22.092], [2.664, 5.9, 17.656], [8.067, 4.129, 21.812], [1.46, 7.455, 17.758], [3.137, 5.879, 23.618], [5.452, 7.682, 19.458], [6.954, 9.38, 22.091], [1.299, 9.319, 19.953], [9.683, 5.738, 19.579], [7.92, 9.59, 18.186], [1.408, 0.897, 17.585], [4.285, 7.623, 23.182], [1.7, 5.873, 22.094], [8.389, 9.379, 23.618], [3.513, 6.683, 13.867], [0.326, 5.88, 23.566], [6.952, 2.38, 22.097], [2.398, 3.948, 18.046], [4.239, 9.253, 19.256], [4.336, 6.335, 18.453], [7.084, 8.319, 14.385], [6.785, 6.092, 19.972], [9.183, 8.058, 18.764], [6.774, 9.402, 19.988], [8.526, 6.368, 16.27], [8.388, 2.378, 23.626], [5.576, 5.877, 23.559], [0.328, 2.376, 23.569], [2.816, 4.125, 21.81], [10.101, 0.785, 16.199], [4.528, 3.948, 19.571], [9.819, 7.652, 14.187], [5.223, 1.449, 14.566], [2.827, 9.37, 17.485], [6.895, 8.709, 12.714], [3.753, 6.872, 11.874], [3.759, 1.582, 18.891], [6.512, 2.265, 19.678], [5.29, 5.992, 14.17], [7.17, 7.864, 11.35], [3.192, 0.426, 15.513], [10.378, 4.443, 14.658], [8.71, 9.302, 16.309], [7.135, 3.919, 14.954], [1.583, 4.375, 14.76], [6.143, 4.541, 13.726], [8.528, 7.866, 15.364]]}, "structure_after_r2SCAN": {"cell_angstrom": [10.5, 10.5, 29.0], "elements": "Si Si O O O O O Si O O Si O O O Si O O O Si O O Si Si O O O O Si O O O O Si O Si O Si O Si O O O O O Si O Si Si Si O O Si Si O O O O O O Si O O O O O Si O Si Si O Si O O O O Hf O Hf Hf Hf O O O O O O Hf Hf Hf O O O Hf Hf Hf O O O O O Hf O O O O Hf Hf O O Hf O Hf O O O Hf Hf O O O Hf Hf O O Hf O Hf Hf O Hf O Hf O O O O O O O O O O O O Ag Ag O Ag Ag Ge O O O O O O O O O Ge Ge Ge", "tags": "000111010100000011001001000110110001111011011111100000000101101100010110222122122112112112122112112122221111222212121212121111222122111111112222111111111111111111", "positions_angstrom": [[7.484, 8.54, 6.338], [7.099, 0.85, 6.327], [1.597, 6.34, 5.996], [6.196, 10.258, 12.37], [2.378, 4.732, 12.982], [8.515, 0.46, 11.557], [4.735, 9.194, 9.005], [2.218, 0.868, 11.715], [6.748, 2.186, 5.46], [8.878, 3.091, 11.049], [2.865, 2.581, 6.463], [6.34, 3.605, 7.571], [8.898, 7.745, 6.385], [1.711, 3.65, 6.026], [1.023, 4.974, 6.638], [5.766, 0.5, 7.226], [2.387, 2.238, 12.557], [7.09, 4.724, 12.339], [5.43, 6.338, 6.102], [4.28, 2.982, 5.823], [6.543, 2.266, 11.421], [6.027, 9.98, 8.477], [9.657, 0.68, 8.157], [9.866, 4.829, 9.775], [5.428, 6.012, 7.717], [2.886, 7.628, 7.953], [1.308, 4.886, 8.24], [3.289, 3.542, 12.252], [1.513, 6.283, 10.429], [9.919, 5.189, 6.446], [6.631, 0.312, 9.715], [10.137, 3.958, 17.152], [6.574, 5.019, 8.354], [10.076, 2.051, 8.951], [5.82, 3.424, 6.03], [1.246, 3.154, 10.261], [6.945, 0.714, 11.239], [4.666, 3.41, 13.075], [2.381, 7.346, 11.247], [6.456, 7.503, 5.672], [2.96, 1.162, 10.294], [10.017, 8.887, 11.847], [7.07, 8.876, 7.886], [1.538, 7.525, 12.668], [7.342, 3.678, 11.134], [6.737, 4.49, 9.863], [0.267, 8.412, 13.207], [2.614, 9.831, 14.22], [9.844, 10.256, 10.989], [3.097, 2.569, 8.063], [2.08, 8.963, 5.867], [1.762, 10.338, 6.697], [2.645, 7.499, 6.348], [8.332, 1.097, 7.347], [2.472, 10.2, 8.141], [7.482, 9.965, 5.526], [10.321, 6.966, 8.396], [2.497, 8.677, 10.334], [4.007, 6.961, 5.659], [0.526, 5.82, 9.284], [2.912, 10.24, 12.648], [2.395, 1.121, 5.942], [9.664, 10.08, 9.377], [3.614, 3.658, 10.641], [0.201, 0.15, 7.026], [9.241, 6.435, 7.275], [7.943, 5.784, 7.966], [10.135, 3.247, 10.027], [3.154, 8.936, 8.875], [0.649, 0.616, 11.404], [2.713, 2.668, 9.666], [5.884, 4.93, 5.374], [5.22, 3.902, 21.242], [5.222, 7.403, 21.236], [7.748, 0.409, 21.437], [2.789, 1.947, 16.797], [7.745, 7.407, 21.434], [3.964, 0.402, 22.82], [0.071, 7.301, 19.127], [9.213, 3.905, 22.832], [2.494, 7.399, 21.427], [0.951, 9.567, 14.156], [6.109, 0.222, 17.428], [-0.027, 0.415, 21.238], [6.452, 7.587, 17.534], [7.365, 4.174, 17.402], [3.965, 3.9, 22.825], [8.732, 3.882, 15.746], [6.552, 2.304, 17.357], [5.254, 2.154, 23.2], [3.36, 8.419, 14.525], [-0.031, 3.903, 21.249], [9.214, 7.406, 22.82], [7.752, 6.016, 18.09], [0.302, 3.985, 18.989], [2.814, 2.148, 23.254], [4.763, 2.518, 16.508], [8.94, 0.195, 18.484], [0.005, 9.157, 23.183], [2.164, 5.683, 15.303], [1.382, 9.153, 21.715], [-0.028, 7.401, 21.238], [2.498, 0.406, 21.429], [2.815, 9.15, 23.241], [8.238, 1.993, 16.234], [0.278, 0.379, 19.004], [4.973, 0.285, 19.174], [0.845, 2.178, 19.637], [8.064, 5.66, 23.253], [9.217, 0.406, 22.823], [5.224, 0.413, 21.24], [1.378, 2.153, 21.728], [1.431, 5.651, 19.467], [5.253, 9.154, 23.187], [1.998, 2.889, 15.197], [6.63, 5.655, 21.725], [2.338, 5.723, 17.409], [7.745, 3.906, 21.446], [1.116, 7.269, 17.422], [2.815, 5.655, 23.251], [5.175, 7.488, 19.089], [6.632, 9.157, 21.724], [0.981, 9.103, 19.589], [9.394, 5.516, 19.184], [7.614, 9.376, 17.787], [1.169, 0.684, 17.242], [3.962, 7.4, 22.815], [1.377, 5.65, 21.728], [8.066, 9.156, 23.252], [3.401, 6.584, 13.84], [0.004, 5.657, 23.199], [6.63, 2.156, 21.73], [2.169, 3.759, 17.831], [3.95, 9.053, 18.939], [4.045, 6.221, 18.021], [6.993, 7.913, 13.876], [6.473, 5.875, 19.592], [8.862, 7.846, 18.383], [6.497, 9.183, 19.607], [8.258, 6.1, 15.897], [8.066, 2.155, 23.259], [5.253, 5.654, 23.192], [0.006, 2.152, 23.202], [2.494, 3.902, 21.442], [9.89, 0.571, 15.753], [4.233, 3.715, 19.219], [9.795, 7.471, 14.04], [5.256, 1.354, 14.475], [2.508, 9.148, 17.191], [6.791, 8.556, 12.298], [3.766, 6.844, 11.866], [3.456, 1.361, 18.626], [6.276, 2.036, 19.359], [5.131, 5.838, 14.253], [7.068, 7.93, 10.818], [3.111, 0.393, 15.3], [10.154, 4.254, 14.273], [8.391, 9.082, 15.91], [6.906, 3.534, 14.758], [1.347, 4.268, 14.48], [5.984, 4.444, 13.668], [8.341, 7.604, 15.018]]}, "run_times": ["melt and quench of 2 cells with the learned potential PET-MAD, 64 runs (162 atoms): 2,078 to 6,622 s each on 4 vCPUs (AMD EPYC, Intel Xeon).", "r²SCAN relaxation, 127 runs (162 atoms): 109 to 910 s each on 16 vCPUs (AMD EPYC, Intel Xeon).", "HSE06 single point, 3 runs (162 atoms): 580 to 706 s each on 16 vCPUs (AMD EPYC)."]}